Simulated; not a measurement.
{"defect": "S in place of Si", "place": "2.1 Å into the Si₀.₇₅Ge₀.₂₅ from interface 1, the (001) interface of Si₀.₇₅Ge₀.₂₅ under Si", "stack": "Si₀.₇₅Ge₀.₂₅ on Si(001)", "series": ["an impurity on one Si site of Si₀.₇₅Ge₀.₂₅ (at atom Si102) in a stack of Si₀.₇₅Ge₀.₂₅ on Si(001), by its element"], "model": "The clean cell has 240 atoms and is 12.2 × 12.2 Å in the plane. It repeats 17 Å of Si₀.₇₅Ge₀.₂₅ and 16 Å of Si, with no vacuum. The cell is a coherent (001) superlattice of 17 Å of Si₀.₇₅Ge₀.₂₅ and 16 Å of Si, with Si's r²SCAN lattice constant in the plane (a = 5.444 Å). The Si₀.₇₅Ge₀.₂₅ is compressed by 0.9%. The alloy is quasi-random, with nearly its mean composition in each plane, and its band edges are those of a small cell that was chosen to match larger random ones'. It was built from the ideal lattices, and r²SCAN relaxed its atoms and, with the alloy ordered, its period.", "method": "Plane-wave PAW DFT in our DFT code, with waves that fade out about a cutoff of 510 eV and end at 561, the one k-point (¼, ¼, ¼) and 0.01 eV of Gaussian smearing. The meta-GGA r²SCAN and the screened hybrid HSE06 each relaxed all the atoms, at a fixed lattice. The learned potential PET-MAD, which knows no charge, relaxed 46 starts near this site and proposed 10 forms. Rough neutral single points, and then the relaxed states' orbitals, suggested which charges could be stable with the Fermi level between about -0.2 and 1.1 eV on HSE06's scale below. No charge past ±4 was tried, nor past ±2 in a cell that differs from the clean one only by an O atom or an added H. r²SCAN relaxed the likeliest forms, and some that were built by rule, with the charge +2, +1 or 0. In each charge that it held, it also relaxed any new form among the lowest two that another learned potential found from those forms and 32 or more distortions. That search had two rounds, whose starts and forms are counted together, repeats included. The second had more and other distortions, and handed up to twice as many forms to r²SCAN. HSE06 relaxed the lowest of them and further starts, with the charge +2, +1 or 0. Each charge's lowest state was then solved again, in every functional, with a free spin and a search for lower electronic states. A charge counts only if it stays at the defect. Its periodic images are removed by this study's own solution of Komsa and Pasquarello's model, with a Gaussian charge and a fitted dipole between layers of calculated permittivity, lined up at the far atoms. As a check, HSE06 relaxed each state again in a cell of twice the area, without that search. A layer's band edges are calculated apart, in the same functional on a k-mesh, and lined up by the potential at its inner atoms. They are the bulk material's, and lack a thin layer's confinement, though a monolayer's are those of the lone sheet. A crystal's have r²SCAN's shift from spin–orbit coupling, which nothing else has, and a glass's lie in the tails of its bands. No energy has vibrations or temperature.", "known_errors": "Against 10 measured levels of dangling bonds at Si and SiC under SiO₂, HSE06 was 0.58 eV off on average (28% of the gap). That failed our check, as it did no better between like cases than predicting no change. On Si its +1/0 levels were on average 0.31 eV too low (28%), and its 0/−1 levels 0.13 eV too high (12%). On SiC those of a C adatom over a second-layer C, which may not be the measured centre, were 2.01 eV too high (62%). Against 46 measured levels of main-group defects in bulk crystals, placed in the middle of such stacks' channels, HSE06 gave a value for 43, and was 0.13 eV off on average (7% of the gap). That missed our marks, but beat predicting no change between like cases. Against 24 measured levels of transition metals placed likewise, HSE06 was 0.18 eV off on average (13% of the gap). That passed our check. Against 7 measured valence offsets of heterojunctions, HSE06 was 0.12 eV off on average (23% of their size). That missed our marks, but beat predicting no change between like cases. HSE06's isotropic hyperfine couplings were a median of 22% from 9 measured ones. That missed our marks, but beat predicting no change between like cases. This stack's HSE06 barrier for holes from Si₀.₇₅Ge₀.₂₅ into Si, as a mean over its interfaces, is 0.04 eV (21%) over the median of 4 laboratories' measurements. A 4×4 k-mesh moved r²SCAN's formation energies of seven defects by up to 0.03 eV (about 1%) in a stack on Si that is 12 Å wide, and a Si vacancy's by 0.18 eV (about 5%) in one of 11 Å. The search for forms had one round unless the method says two, and it can miss a lower one, above all in a glass. After one round, a harder search put some charge over 0.1 eV lower in r²SCAN in 18 of 70 random defects, by 0.55 eV on average (19% of those formation energies) and up to 1.3. After two, a third round did so in 8 of 50 others, by 0.47 eV on average (23% of those formation energies) and up to 1.0. A state with fewer than two unpaired electrons had our DFT code's light search for lower electronic states, and its standard one lowered none of 180 such states. In 139 defects, VASP's r²SCAN levels on the same structures differed by 0.02 eV on average (0.8% of the first layer's HSE06 gap).", "conventions": "Edges, levels and orbitals count from each functional's own valence edge of Si₀.₇₅Ge₀.₂₅, where that layer comes nearest to the defect. A formation energy has the Fermi level there, and exchanges atoms with orthorhombic S₈ and Si. A solid element has its r²SCAN structure, a dense k-mesh, and no spin unless it's Cr, Mn, Fe, Co or Ni. Atoms keep their numbers in the clean stack. The near atoms' places count from the defect's centre, with z across the layers. Each is at its periodic image nearest that, so a bond may cross the cell's edge. An IAO charge is an atom's charge in our DFT code's intrinsic atomic orbitals. A distortion includes any shift of whole layers against each other, which so small a cell can exaggerate.", "the_site_in_the_clean_stack_in_HSE06": {"atoms": [{"atom": "Si102", "bonds_angstrom": ["Si 2.354", "Si 2.360", "Si 2.360", "Si 2.360"], "bond_angles_degrees": [107.9, 108.9, 109.3, 110.1, 110.3, 110.4], "iao_charge": 0.0}]}, "band_edges_eV": {"HSE06": {"Si₀.₇₅Ge₀.₂₅": {"valence": 0.0, "conduction": 0.91}, "Si": {"valence": -0.26, "conduction": 0.86}}, "HISS": {"Si₀.₇₅Ge₀.₂₅": {"valence": 0.0, "conduction": 1.17}, "Si": {"valence": -0.28, "conduction": 1.12}}, "TASK": {"Si₀.₇₅Ge₀.₂₅": {"valence": 0.0, "conduction": 0.83}, "Si": {"valence": -0.25, "conduction": 0.76}}, "r²SCAN": {"Si₀.₇₅Ge₀.₂₅": {"valence": 0.0, "conduction": 0.57}, "Si": {"valence": -0.24, "conduction": 0.52}}, "G₀W₀ from HSE06, in the bulk crystal, on HSE06's scale, with no like correction to the defect's levels": {"known_error": "G₀W₀'s edges aren't shown to be better than the hybrids'. It has no vertex terms or vibrations, its gap of Si is 1.41 eV, or 26% over the 1.12 measured at room temperature, and a start from r²SCAN made seven crystals' gaps 6 to 15% narrower.", "Si₀.₇₅Ge₀.₂₅": {"valence": -0.55, "conduction": 0.62}, "Si": {"valence": -0.81, "conduction": 0.6}}}, "lowest held charges as the Fermi level rises through the gap of Si₀.₇₅Ge₀.₂₅": {"HSE06": ["+2", "+1", "0"], "HISS": ["+2", "+1", "0"], "TASK": ["+2", "+1", "0"], "r²SCAN": ["+2", "+1", "0"]}, "charge_transition_levels": [{"charges": "+2/+1", "eV": {"HSE06": 0.25, "HISS": 0.38, "TASK": 0.05, "r²SCAN": 0.0}, "against Si₀.₇₅Ge₀.₂₅": {"in the gap": ["HSE06", "HISS", "TASK", "r²SCAN"]}, "in_HSE06": {"both_charges_can_be_the_lowest": true, "from the edges of Si₀.₇₅Ge₀.₂₅, eV": {"over_valence": 0.25, "under_conduction": 0.66}, "from the edges of Si, eV": {"over_valence": 0.51, "under_conduction": 0.61}, "at the fixed atoms of charge +2": {"vertical_level_eV": 0.32, "relaxation_energy_eV": 0.07}, "at the fixed atoms of charge +1": {"vertical_level_eV": 0.02, "relaxation_energy_eV": 0.23}, "eV in a cell of twice the area": 0.25}}, {"charges": "+1/0", "eV": {"HSE06": 0.69, "HISS": 1.06, "TASK": 0.64, "r²SCAN": 0.38}, "against Si₀.₇₅Ge₀.₂₅": {"in the gap": ["HSE06", "HISS", "TASK", "r²SCAN"]}, "in_HSE06": {"both_charges_can_be_the_lowest": true, "from the edges of Si₀.₇₅Ge₀.₂₅, eV": {"over_valence": 0.69, "under_conduction": 0.22}, "from the edges of Si, eV": {"over_valence": 0.95, "under_conduction": 0.18}, "at the fixed atoms of charge +1": {"vertical_level_eV": 0.73, "relaxation_energy_eV": 0.04}, "at the fixed atoms of charge 0": {"vertical_level_eV": 0.63, "relaxation_energy_eV": 0.06}, "eV in a cell of twice the area": 0.7}}], "U = E(q+1) + E(q−1) − 2E(q), in eV, by q": {"+1": {"HSE06": 0.44, "HISS": 0.68, "TASK": 0.58, "r²SCAN": 0.37}}, "charge_states": [{"charge": "+2", "formation_energy_eV": {"HSE06": 0.8, "HISS": 0.55, "r²SCAN": 1.15}, "in_HSE06": {"net_spin_moment_mu_B": 0, "atoms": [{"atom": "S241", "bonds_angstrom": {"Si117": 2.413, "Si112": 2.424, "Si97": 2.431, "Si92": 2.433}, "bond_angles_degrees": [108.0, 108.6, 109.5, 110.1, 110.3, 110.4], "iao_charge": -0.08}], "new_bonds_angstrom": {"Si92–S241": 2.43, "Si97–S241": 2.43, "Si112–S241": 2.42, "Si117–S241": 2.41}, "largest_move_of_a_host_atom_angstrom": {"within 5 Å": 0.07, "beyond": 0.03}, "localised_orbitals": [{"eV": 0.3, "spin": "both", "filling": 0.0, "share_on_the_near_atoms": 0.6, "largest_shares": {"Si92": 0.1, "Si97": 0.09, "Si112": 0.09, "Si117": 0.08}}], "included_correction_for_periodic_images_eV": 0.21, "near_atoms_angstrom": {"S241": [-0.01, 0.01, 0.0], "Si117": [0.62, -1.84, 1.43], "Si97": [1.87, 0.61, -1.41], "Si112": [-0.63, 1.87, 1.42], "Si92": [-1.88, -0.63, -1.42], "Si109": [-3.62, -1.22, 0.03], "Ge106": [1.22, -3.64, -0.04], "Si107": [3.63, 1.24, 0.04], "Si110": [-1.26, 3.63, -0.01], "Si82": [1.19, 2.42, -2.74], "Si127": [2.44, -1.16, 2.76], "Si121": [-1.23, -2.41, 2.78], "Si122": [1.24, 2.44, 2.74], "Si90": [-2.45, 1.23, -2.74], "Si81": [-1.19, -2.43, -2.78], "Si87": [2.41, -1.24, -2.78], "Si130": [-2.43, 1.2, 2.79]}}, "change of HSE06's formation energy in a cell of twice the area, eV": 0.0}, {"charge": "+1", "formation_energy_eV": {"HSE06": 1.05, "HISS": 0.93, "r²SCAN": 1.16}, "in_HSE06": {"net_spin_moment_mu_B": 1, "atoms": [{"atom": "S241", "bonds_angstrom": {"Si117": 2.314, "Si112": 2.322, "Si97": 2.343}, "bond_angles_degrees": [111.7, 112.3, 113.2], "iao_charge": -0.15}, {"atom": "Si92", "bonds_angstrom": {"Si90": 2.303, "Si109": 2.304, "Si81": 2.309}, "bond_angles_degrees": [114.4, 114.7, 114.8], "iao_charge": -0.05, "iao_charge_in_the_clean_stack": 0.0}], "new_bonds_angstrom": {"Si97–S241": 2.34, "Si112–S241": 2.32, "Si117–S241": 2.31}, "largest_move_of_a_host_atom_angstrom": {"within 5 Å": 0.31, "beyond": 0.06}, "hirshfeld_spins": {"Si92": 0.39, "S241": 0.08}, "hyperfine_couplings_MHz": [{"atom": "Si92", "isotope": "Si-29", "isotropic": -187.7, "principal_values": [-299.3, -132.0, -131.7]}, {"atom": "S241", "isotope": "S-33", "isotropic": 166.5, "principal_values": [163.8, 164.0, 171.6]}, {"atom": "Si71", "isotope": "Si-29", "isotropic": -31.4, "principal_values": [-36.8, -29.4, -28.0]}, {"atom": "Si109", "isotope": "Si-29", "isotropic": 15.1, "principal_values": [14.5, 14.9, 15.8]}], "localised_orbitals": [{"eV": 0.01, "spin": "up", "filling": 1.0, "share_on_the_near_atoms": 0.63, "largest_shares": {"Si92": 0.32, "S241": 0.08}}], "included_correction_for_periodic_images_eV": 0.06, "near_atoms_angstrom": {"S241": [0.16, 0.06, 0.15], "Si97": [1.88, 0.61, -1.33], "Si117": [0.68, -1.78, 1.46], "Si112": [-0.54, 1.86, 1.45], "Si92": [-2.05, -0.69, -1.57], "Ge106": [1.19, -3.61, -0.03], "Si82": [1.18, 2.39, -2.71], "Si110": [-1.24, 3.6, 0.0], "Si121": [-1.2, -2.38, 2.76], "Si87": [2.37, -1.23, -2.75], "Si130": [-2.38, 1.2, 2.77], "Si109": [-3.65, -1.24, -0.02], "Si107": [3.67, 1.26, 0.04], "Si127": [2.49, -1.17, 2.79], "Si122": [1.28, 2.47, 2.78], "Si90": [-2.51, 1.21, -2.79], "Si81": [-1.26, -2.46, -2.82]}}, "change of HSE06's formation energy in a cell of twice the area, eV": 0.0, "higher_forms_without_the_electronic_search": {"r²SCAN": [{"eV_higher": 1.28, "net_spin_moment_mu_B": 1, "new_bonds_angstrom": {"Si92–S241": 2.29, "Si97–S241": 2.29, "Si112–Si117": 2.46, "Si112–S241": 2.23}, "broken_bonds_angstrom": {"Si110–Si112": 3.56}}]}}, {"charge": "0", "formation_energy_eV": {"HSE06": 1.74, "HISS": 1.99, "r²SCAN": 1.53}, "in_HSE06": {"net_spin_moment_mu_B": 0, "atoms": [{"atom": "S241", "bonds_angstrom": {"Si117": 2.406, "Si97": 2.465, "Si92": 2.472, "Si112": 2.49}, "bond_angles_degrees": [106.9, 108.1, 109.4, 110.5, 110.6, 111.5], "iao_charge": -0.18}], "new_bonds_angstrom": {"Si92–S241": 2.47, "Si97–S241": 2.46, "Si112–S241": 2.49, "Si117–S241": 2.41}, "largest_move_of_a_host_atom_angstrom": {"within 5 Å": 0.13, "beyond": 0.02}, "localised_orbitals": [{"eV": 0.62, "spin": "both", "filling": 1.0, "share_on_the_near_atoms": 0.55, "largest_shares": {"Si112": 0.09, "Si92": 0.09, "Si97": 0.09, "S241": 0.06}}], "included_correction_for_periodic_images_eV": 0.0, "near_atoms_angstrom": {"S241": [0.0, 0.0, 0.0], "Si117": [0.62, -1.83, 1.44], "Si97": [1.91, 0.59, -1.44], "Si92": [-1.89, -0.65, -1.45], "Si112": [-0.65, 1.9, 1.48], "Si109": [-3.61, -1.22, 0.01], "Ge106": [1.2, -3.63, -0.03], "Si107": [3.62, 1.23, 0.01], "Si110": [-1.25, 3.62, 0.02], "Si82": [1.22, 2.4, -2.74], "Si127": [2.44, -1.17, 2.75], "Si121": [-1.21, -2.4, 2.77], "Si90": [-2.46, 1.21, -2.74], "Si122": [1.23, 2.46, 2.75], "Si81": [-1.21, -2.43, -2.78], "Si87": [2.43, -1.24, -2.79], "Si130": [-2.43, 1.23, 2.8]}}, "change of HSE06's formation energy in a cell of twice the area, eV": 0.01}], "agreement_of_the_functionals": {"formation_energies_of_one_sign": "3 of 3"}, "run_times": ["r²SCAN relaxation in our DFT code (240 atoms): 38 s on 16 vCPUs (AMD EPYC).", "search of the defect's forms with the learned potential PET-MAD, 2 runs (240 atoms): 148 to 207 s each on 16 vCPUs (AMD EPYC).", "r²SCAN single point with a search for lower states in our DFT code (240 atoms): 121 s on 16 vCPUs (AMD EPYC).", "r²SCAN rough single points on the proposed forms in our DFT code, 2 runs (240 atoms): 37 to 147 s each on 16 vCPUs (AMD EPYC 9755).", "r²SCAN relaxation in our DFT code, 15 runs (240 atoms): 10 to 20 s each on one H100.", "relaxations with a learned potential, and not DFT, 6 runs (240 atoms): 5 to 12 s each on one shared H100.", "r²SCAN single point with a search for lower states in our DFT code, 3 runs (240 atoms): 12 to 15 s each on one H100.", "HSE06 relaxation in our DFT code, 2 runs (240 to 480 atoms): 15 to 34 s each on one H200.", "HSE06 single point with a search for lower states in our DFT code (240 atoms): 36 s on one H200.", "HSE06 relaxation in our DFT code, 6 runs (240 to 480 atoms): 16 to 61 s each on one H100.", "HSE06 single point with a search for lower states in our DFT code, 7 runs (240 atoms): 39 to 74 s each on one H100.", "HISS single point with a search for lower states in our DFT code, 3 runs (240 atoms): 49 to 83 s each on one H100.", "HISS single point with a search for lower states in our DFT code (240 atoms): 59 s on one H200.", "TASK single point with a search for lower states in our DFT code, 3 runs (240 atoms): 12 to 17 s each on one H100.", "TASK single point with a search for lower states in our DFT code (240 atoms): 140 s on 16 vCPUs (AMD EPYC)."]}